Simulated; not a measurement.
{"material": "amorphous Ti₀.₉Sr₀.₁O₁.₉ on GaN", "family": "amorphous insulators on GaN and silicon carbide", "design": {"channel": "GaN", "host": "Ti", "guest": "Sr", "share": 0.1, "nitrogen": 0}, "what": "one cell of amorphous Ti₀.₉Sr₀.₁O₁.₉", "formula": "Sr4Ti32O68", "method": "Quenched from the melt with the learned potential PET-MAD, which also gave the vibrations, and relaxed with its cell in r²SCAN (our DFT code). The gap with vibrations is from one snapshot, so its difference from the gap at rest is noisy. A gap is at Γ. It passes over one filled level for every 20 anions, and up to as many empty ones that are spread over fewer than ten atoms. Our DFT code is version 0.2.0, and VASP is version 6.6.1, in our patched build r10. PET-MAD gives forces in two ways, as the gradient of its energy and by a quicker direct prediction, which needn't agree with it. This cell was quenched with the gradient, and the glasses in the method's own check against measurements with the direct forces. The optical permittivity is from r²SCAN in VASP.", "check_against_measurements": {"summary": "Barriers for holes were compared with 18 photoemission values from three groups, mostly of simple oxides on GaN. A change of insulator within one group's values was 0.63 eV off, against 1.03 eV for predicting no change, but among the metal oxides alone it was hardly better than predicting no change. Barriers for electrons failed the same check (1.6 eV off, no better than no change), and oxynitrides, the interface's own dipole and the other properties are unchecked.", "properties": {"barrier for holes": {"bar": "missed, with an error in a change of 0.63 eV, where 0.5 was allowed and predicting no change gives 1.03", "least_change_taken_as_resolved": "0.65 eV"}}, "failed": {"barrier for electrons": "an error in a change of 1.63 eV, against a bar of 0.50 and 1.60 for predicting no change"}}, "known_limit": "Against 12 measured cases on GaN and SiC, ten of this method's conduction edges were within about 0.8 eV, as often high as low. MgO's was about 3 eV too low, and that of an oxide of Al and Ti 1.5 eV too high. So a change in the barrier for electrons between insulators was no better than predicting none.", "caveats": ["By our own rule, a cell is partly crystallised if its cations' strongest Bragg peak is over half a perfect crystal's. Glassy ones have 0.15 to 0.4 of it, and some lie between.", "The hybrid's gaps of these glasses can miss those of real films by about 2 eV either way. Silica's is 9.9 eV against a measured 8.9 (Afanas'ev and Stesmans, 2000), and MgO's barriers on GaN are 2.3 eV for holes and 0.1 for electrons, against a measured 1.2 and 2.8 (Supardan and colleagues, 2019)."], "quench_ps": 14.1, "partly_crystallised": false, "density_g_cm3": 3.519, "optical_permittivity_zz": 4.532, "gap_ev": {"r2scan": 3.183, "hse06": 4.386, "dielectric_dependent_pbe0": 4.87, "dielectric_dependent_pbe0_with_vibrations": 4.721}, "cations": {"Sr": {"anions_around": 8.0, "median_bond_angstrom": 2.658}, "Ti": {"anions_around": 5.406, "median_bond_angstrom": 1.921}}, "largest_force_left_ev_angstrom": 0.046, "structure_from_learned_potential": {"lattice_angstrom": [[11.211, 0.0, 0.0], [0.0, 11.211, 0.0], [0.0, 0.0, 11.211]], "sites_fractional": [["O", 0.9386, 0.8282, 0.6047], ["Ti", 0.2697, 0.8371, 0.8776], ["Ti", 0.3038, 0.3393, 0.0625], ["Ti", 0.4435, 0.1212, 0.4339], ["O", 0.3533, 0.3252, 0.2321], ["O", 0.2597, 0.9634, 0.9834], ["O", 0.2036, 0.4018, 0.3762], ["Ti", 0.5393, 0.346, 0.2345], ["Ti", 0.5797, 0.8768, 0.499], ["Ti", 0.7127, 0.1221, 0.8456], ["O", 0.6769, 0.3469, 0.6636], ["O", 0.8576, 0.5816, 0.8573], ["Ti", 0.2779, 0.3671, 0.7564], ["Ti", 0.9442, 0.4592, 0.9128], ["O", 0.6677, 0.7645, 0.8855], ["O", 0.2488, 0.0879, 0.2111], ["O", 0.2409, 0.8337, 0.2813], ["O", 0.858, 0.181, 0.8032], ["Ti", 0.7065, 0.3856, 0.4969], ["O", 0.2883, 0.512, 0.1302], ["Ti", 0.679, 0.7608, 0.2299], ["Sr", 0.8519, 0.5025, 0.2514], ["O", 0.6854, 0.3378, 0.3289], ["O", 0.0503, 0.525, 0.0174], ["O", 0.9273, 0.6933, 0.39], ["Ti", 0.0075, 0.8557, 0.7475], ["O", 0.1651, 0.2772, 0.1275], ["Ti", 0.1645, 0.6125, 0.0847], ["O", 0.3164, 0.7332, 0.7308], ["Ti", 0.347, 0.803, 0.4048], ["O", 0.4679, 0.7332, 0.5383], ["O", 0.4815, 0.4656, 0.3341], ["Ti", 0.6864, 0.1607, 0.3606], ["O", 0.7178, 0.985, 0.9255], ["O", 0.9923, 0.0361, 0.71], ["O", 0.5464, 0.6207, 0.7371], ["O", 0.6177, 0.4448, 0.8726], ["Ti", 0.1884, 0.2446, 0.2978], ["O", 0.6143, 0.0282, 0.4313], ["O", 0.5353, 0.1797, 0.2768], ["O", 0.8735, 0.0139, 0.4895], ["O", 0.1153, 0.6065, 0.4955], ["Ti", 0.5445, 0.2011, 0.654], ["O", 0.4412, 0.3528, 0.707], ["O", 0.8398, 0.3909, 0.0146], ["O", 0.0718, 0.1434, 0.9392], ["Sr", 0.853, 0.982, 0.1083], ["O", 0.3559, 0.6325, 0.3654], ["O", 0.5561, 0.8952, 0.6592], ["Sr", 0.1953, 0.0497, 0.5838], ["O", 0.1066, 0.6384, 0.2339], ["O", 0.6754, 0.21, 0.9905], ["Ti", 0.1924, 0.0888, 0.0494], ["O", 0.2253, 0.4937, 0.6728], ["O", 0.0779, 0.6965, 0.731], ["O", 0.5124, 0.0258, 0.0379], ["O", 0.5576, 0.2427, 0.4936], ["O", 0.3008, 0.1891, 0.4182], ["O", 0.7969, 0.7069, 0.099], ["Ti", 0.8587, 0.108, 0.6175], ["O", 0.824, 0.1295, 0.2763], ["O", 0.9863, 0.2075, 0.5645], ["O", 0.6718, 0.616, 0.3165], ["O", 0.0105, 0.3036, 0.3277], ["O", 0.3956, 0.9575, 0.4392], ["Ti", 0.8098, 0.7175, 0.935], ["Ti", 0.032, 0.1915, 0.7972], ["Ti", 0.089, 0.7185, 0.379], ["Ti", 0.576, 0.8831, 0.9648], ["O", 0.2217, 0.7934, 0.5111], ["O", 0.4211, 0.1129, 0.607], ["Ti", 0.3137, 0.4844, 0.2979], ["Ti", 0.1398, 0.9665, 0.2683], ["O", 0.5923, 0.5139, 0.5343], ["Ti", 0.494, 0.1673, 0.9822], ["O", 0.5354, 0.7855, 0.3441], ["Ti", 0.8713, 0.8386, 0.4528], ["O", 0.4417, 0.845, 0.8723], ["O", 0.0657, 0.9848, 0.129], ["O", 0.5845, 0.8155, 0.1062], ["Ti", 0.1943, 0.6601, 0.6356], ["O", 0.9206, 0.832, 0.8851], ["O", 0.2787, 0.4082, 0.9109], ["Ti", 0.6746, 0.377, 0.0043], ["O", 0.1871, 0.2322, 0.7229], ["O", 0.2093, 0.7267, 0.9801], ["O", 0.3249, 0.1878, 0.9863], ["O", 0.7201, 0.8033, 0.5059], ["O", 0.6918, 0.1037, 0.6728], ["O", 0.4892, 0.3208, 0.062], ["Ti", 0.4802, 0.7614, 0.7143], ["O", 0.0327, 0.8825, 0.3681], ["O", 0.1675, 0.9092, 0.7715], ["O", 0.839, 0.4582, 0.4784], ["Ti", 0.9435, 0.1772, 0.3945], ["Ti", 0.5364, 0.6152, 0.4112], ["Sr", 0.0385, 0.4175, 0.5561], ["O", 0.7793, 0.8686, 0.2846], ["O", 0.0081, 0.3623, 0.7991], ["O", 0.6452, 0.4468, 0.1451], ["O", 0.5382, 0.1584, 0.8244], ["O", 0.095, 0.1028, 0.3689], ["O", 0.7881, 0.22, 0.4852], ["Ti", 0.5701, 0.462, 0.7165]]}, "structure_after_r2scan": {"lattice_angstrom": [[11.158, -0.165, 0.223], [-0.165, 11.377, 0.161], [0.223, 0.161, 11.051]], "sites_fractional": [["O", 0.93, 0.8292, 0.6136], ["Ti", 0.268, 0.839, 0.8774], ["Ti", 0.3095, 0.3422, 0.06], ["Ti", 0.4457, 0.1176, 0.4325], ["O", 0.3539, 0.3302, 0.233], ["O", 0.2573, 0.9723, 0.9692], ["O", 0.2075, 0.3994, 0.3859], ["Ti", 0.5384, 0.3505, 0.2361], ["Ti", 0.5795, 0.8781, 0.497], ["Ti", 0.7062, 0.1251, 0.8424], ["O", 0.6709, 0.3401, 0.66], ["O", 0.8597, 0.5804, 0.8605], ["Ti", 0.2727, 0.3684, 0.7573], ["Ti", 0.9452, 0.46, 0.9163], ["O", 0.6669, 0.7619, 0.8852], ["O", 0.2575, 0.085, 0.2022], ["O", 0.2442, 0.8329, 0.2804], ["O", 0.8546, 0.1853, 0.7966], ["Ti", 0.7078, 0.3844, 0.4934], ["O", 0.2876, 0.5133, 0.132], ["Ti", 0.6894, 0.7652, 0.2302], ["Sr", 0.8529, 0.5094, 0.2411], ["O", 0.6873, 0.3435, 0.3245], ["O", 0.0438, 0.5217, 0.0289], ["O", 0.9266, 0.7026, 0.3916], ["Ti", 0.0063, 0.8553, 0.7517], ["O", 0.1685, 0.2757, 0.1291], ["Ti", 0.1626, 0.6088, 0.0894], ["O", 0.3117, 0.7339, 0.7357], ["Ti", 0.3521, 0.8019, 0.3984], ["O", 0.4704, 0.7278, 0.542], ["O", 0.4812, 0.4666, 0.3397], ["Ti", 0.6892, 0.1667, 0.3552], ["O", 0.715, 0.986, 0.9184], ["O", 0.9884, 0.0356, 0.7157], ["O", 0.5287, 0.6087, 0.7457], ["O", 0.6274, 0.4397, 0.8652], ["Ti", 0.193, 0.2489, 0.2991], ["O", 0.6168, 0.0307, 0.4259], ["O", 0.5376, 0.1842, 0.2722], ["O", 0.8752, 0.0165, 0.4879], ["O", 0.1084, 0.6076, 0.5005], ["Ti", 0.541, 0.199, 0.6539], ["O", 0.4358, 0.3489, 0.7065], ["O", 0.8377, 0.383, 0.0162], ["O", 0.0576, 0.1393, 0.9489], ["Sr", 0.8628, 0.0036, 0.0911], ["O", 0.3585, 0.6329, 0.3652], ["O", 0.5541, 0.8905, 0.6597], ["Sr", 0.1924, 0.0507, 0.5844], ["O", 0.1034, 0.6369, 0.2383], ["O", 0.6715, 0.2055, 0.9913], ["Ti", 0.1919, 0.0896, 0.0451], ["O", 0.2235, 0.4937, 0.6721], ["O", 0.0731, 0.6971, 0.7359], ["O", 0.5026, 0.0169, 0.0375], ["O", 0.5586, 0.2395, 0.4899], ["O", 0.3037, 0.1825, 0.4141], ["O", 0.7939, 0.6918, 0.1018], ["Ti", 0.8612, 0.1072, 0.6182], ["O", 0.8286, 0.137, 0.2681], ["O", 0.9878, 0.2065, 0.5619], ["O", 0.6736, 0.6193, 0.3204], ["O", 0.0181, 0.3065, 0.3253], ["O", 0.3989, 0.9544, 0.4369], ["Ti", 0.8064, 0.7117, 0.9371], ["Ti", 0.0285, 0.1922, 0.8023], ["Ti", 0.0896, 0.7207, 0.3835], ["Ti", 0.5772, 0.8811, 0.9636], ["O", 0.2277, 0.7862, 0.5134], ["O", 0.4179, 0.1077, 0.6081], ["Ti", 0.3172, 0.4871, 0.3011], ["Ti", 0.1488, 0.9693, 0.2704], ["O", 0.5947, 0.5118, 0.5378], ["Ti", 0.4903, 0.161, 0.9889], ["O", 0.5374, 0.7867, 0.3444], ["Ti", 0.8774, 0.845, 0.4574], ["O", 0.4397, 0.8367, 0.8777], ["O", 0.0696, 0.9807, 0.1352], ["O", 0.5943, 0.8193, 0.1089], ["Ti", 0.1914, 0.6595, 0.6391], ["O", 0.9191, 0.8317, 0.8957], ["O", 0.2768, 0.4142, 0.9112], ["Ti", 0.6708, 0.3728, 0.0009], ["O", 0.1843, 0.2307, 0.7265], ["O", 0.2033, 0.7314, 0.9868], ["O", 0.3242, 0.1946, 0.9799], ["O", 0.7196, 0.8079, 0.4976], ["O", 0.688, 0.105, 0.6707], ["O", 0.4903, 0.3178, 0.0603], ["Ti", 0.4771, 0.7536, 0.7187], ["O", 0.0473, 0.8856, 0.389], ["O", 0.1664, 0.9071, 0.7662], ["O", 0.8421, 0.459, 0.4726], ["Ti", 0.9443, 0.1783, 0.3876], ["Ti", 0.5359, 0.6162, 0.4149], ["Sr", 0.0371, 0.4149, 0.5532], ["O", 0.7945, 0.8734, 0.2693], ["O", 0.0116, 0.3616, 0.8053], ["O", 0.6394, 0.4522, 0.1381], ["O", 0.5331, 0.1577, 0.8267], ["O", 0.0958, 0.1067, 0.3626], ["O", 0.7908, 0.2214, 0.4788], ["Ti", 0.5657, 0.459, 0.7119]]}, "run_times": ["r²SCAN and HSE06 on the channel's crystal in our DFT code (4 atoms): 11 s on 16 vCPUs (Intel Xeon).", "melt and quench of the insulator on the channel with PET-MAD, 10 runs (287 atoms): 1,360 to 2,589 s each on 16 vCPUs (AMD EPYC).", "r²SCAN relaxation of the stack in our DFT code, 10 runs (377 atoms): 445 to 1,117 s each on 16 vCPUs (AMD EPYC, Intel Xeon).", "melt, quench and vibrations of the glass with PET-MAD, on its energy's gradient, 6 runs (104 atoms): 3,593 to 3,742 s each on 4 vCPUs (AMD EPYC).", "r²SCAN relaxation of the glass in our DFT code, 6 runs (104 atoms): 168 to 814 s each on 16 vCPUs (AMD EPYC).", "levels of the glass in our DFT code, once with HSE06 and twice with dielectric-dependent PBE0, 6 runs (104 atoms): 226 to 487 s each on 16 vCPUs (AMD EPYC, Intel Xeon)."]}